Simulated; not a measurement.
{"material": "amorphous Ti₈₄Zr₁₆ oxide", "nominal_atomic_percent": {"O": 66.67, "Ti": 28.0, "Zr": 5.33}, "how_its_cells_were_made": "The learned potential PET-MAD-S 1.6 cooled 6 melts of about 100 atoms (starting temperature 2900 to 3200 K) at 64 to 71 K/ps, with its pressure corrected to DFT's, to 45% of their starting temperature, and then to 300 K in a few ps. VASP, in r²SCAN+rVV10 without spin, then relaxed each glass's atoms and volume at 0 K. Springs kept the hot anions from pairing. So fast a quench leaves more disorder than a real glass has, and the composition may really crystallise or unmix.", "cells": 6, "density": {"method": "The volume that VASP's r²SCAN+rVV10 gave after the learned potential's quench.", "known_error": "It was 4% from the measured density (root mean square) in 45 oxide glasses and dense films.", "g_per_cm3": 4.28}, "thermal_conductivity": {"method": "Calculated by the harmonic theory of Allen and Feldman, in r²SCAN+rVV10 without spin, by our plane-wave PAW DFT code. That relaxed each cell's atoms again at its volume, to 0.003 eV/Å, and found its force constants by perturbation theory, at 500 eV and Γ. They were interpolated to 4×4×4 wavevectors, with the long-ranged forces of the Born charges. A mode's diffusivity sums its couplings to the others by the heat flux, and we gave that sum's delta function a Gaussian's standard deviation of 1.2 to 1.3 meV, which is four spacings of the lower half of the modes. The modes have Bose–Einstein statistics, and the structure is frozen at every temperature. Anharmonicity, the long free paths of sound waves, any electrons' heat and a film's interfaces are left out.", "known_error": "It usually reads low, and it failed its check on films. For about 55 bulk oxide glasses at room temperature, it gave a median 0.8 of the measured value, and 0.65 to 1.1 for eight in ten. About a quarter of those were measured as diffusivities, which we multiplied by our own heat capacities. For 19 oxide and nitride films the median was 0.8 too, but that range was 0.5 to 1.6, and it predicted the changes between one laboratory's films no better than assuming none. In–Zn and In–Ga–Zn oxides read 0.45 to 0.75, and no oxide of Hf or Zr could be checked. Other temperatures are nearly unchecked, and the cold values can be much lower still, as Si₃N₄'s was at 100 K.", "numerical_tests": "In tests on three to fourteen oxide cells each, other k-points, a higher cutoff or HSE06 moved the value at 300 K by under 2%. Twice the atoms moved Al₂O₃'s by 2%, and SiO₂'s by −1 ± 8%. VASP's force constants, with our own sum, agreed within 3% in two cells.", "cautions": ["Some of these results are doubtful; see the notes after them."], "at_300_k_w_per_m_k": 1.21, "its_standard_error_over_the_cells": 0.02, "by_cell_at_300_k_w_per_m_k": {"1": 1.14, "2": 1.28, "3": 1.19, "4": 1.2, "5": 1.24, "6": 1.22}, "thermal_diffusivity_at_300_k_mm2_per_s": 0.449, "by_temperature_w_per_m_k": {"100 K": 0.532, "150 K": 0.791, "200 K": 0.981, "250 K": 1.12, "300 K": 1.21, "400 K": 1.33, "500 K": 1.4, "600 K": 1.44}, "notes_on_the_results": {"cautions": ["In cells 2 and 3, some interpolated modes away from Γ are imaginary, and are left out."]}}, "minimum_thermal_conductivity": {"method": "Cahill and Pohl's formula, for comparison, with the speeds of sound from Voigt's averages of VASP's r²SCAN+rVV10 elastic constants. For those a learned potential proposed how the ions follow a strain.", "known_error": "For about 75 oxides and nitrides, the value at 300 K was a median 1.0 times the measured one, and 0.7 to 1.6 for eight in ten. Such cells' Young's moduli average about a fifth under the measured ones, so the speeds are probably a tenth low.", "longitudinal_and_transverse_speeds_km_per_s": [6.33, 3.36], "at_300_k_w_per_m_k": 1.2, "at_high_temperature_w_per_m_k": 1.4}, "thermodynamics": {"method": "Our harmonic sums over the same r²SCAN+rVV10 modes of our DFT code, at constant volume.", "known_error": "They weren't checked against measurements. They leave out anharmonicity, expansion, the glass transition and the configurational entropy.", "heat_capacity_j_per_g_k": {"100 K": 0.221, "150 K": 0.365, "200 K": 0.48, "250 K": 0.566, "300 K": 0.629, "400 K": 0.711, "500 K": 0.758, "600 K": 0.787}, "vibrational_entropy_at_300_k_j_per_k_and_mole_of_atoms": 17.1, "zero_point_energy_mev_per_atom": 73.9}, "vibrations": {"method": "Our sums over the same harmonic r²SCAN+rVV10 modes and Allen–Feldman diffusivities of our DFT code, with the cells pooled. A participation ratio is 1 where all atoms share a mode's energy equally.", "known_error": "They weren't checked against measurements. In four cells of various glasses, VASP's wavenumbers agreed within about 5 cm⁻¹ (root mean square). So small a cell describes the lowest band poorly, and overstates a localised mode's participation ratio.", "columns": ["per cent of the modes", "their mean diffusivity in mm²/s", "per cent of the conductivity at 300 K", "their mean participation ratio at Γ", "per cent of the infrared intensity at Γ, by the Born charges of every cell"], "by_wavenumber_per_cm": {"0 to 50": [0.8, 1.518, 3.8, 0.22, 0.1], "50 to 100": [3.8, 0.767, 8.8, 0.32, 0.7], "100 to 150": [6.9, 0.592, 12.0, 0.37, 2.2], "150 to 200": [8.5, 0.508, 12.4, 0.42, 4.0], "200 to 250": [8.8, 0.473, 11.5, 0.46, 6.4], "250 to 300": [9.0, 0.447, 10.7, 0.48, 10.6], "300 to 350": [8.6, 0.43, 9.3, 0.49, 11.3], "350 to 400": [8.1, 0.398, 7.5, 0.46, 10.7], "400 to 450": [7.5, 0.363, 6.0, 0.45, 10.0], "450 to 500": [7.5, 0.34, 5.2, 0.43, 10.2], "500 to 550": [6.7, 0.312, 3.9, 0.4, 9.5], "550 to 600": [5.6, 0.292, 2.8, 0.37, 7.7], "600 to 650": [4.9, 0.264, 2.0, 0.34, 6.0], "650 to 700": [2.7, 0.239, 0.9, 0.3, 2.5], "700 to 750": [2.8, 0.314, 1.0, 0.3, 2.2], "750 to 800": [2.8, 0.344, 1.0, 0.28, 1.8], "800 to 850": [2.5, 0.337, 0.8, 0.22, 2.0], "850 to 900": [1.5, 0.288, 0.4, 0.15, 1.4], "900 to 950": [0.8, 0.252, 0.1, 0.09, 0.7], "950 to 1000": [0.2, 0.078, 0.0, 0.09, 0.1]}}, "dielectric_response": {"method": "Perturbation theory in r²SCAN+rVV10 by our DFT code, on a shifted 2×2×2 mesh, with the ions' part from the harmonic modes at Γ. One soft mode can dominate that part in a cell, so these are medians over every cell.", "known_error": "These weren't themselves checked against measurements. In 356 oxide cells both constants were a median 2% above those of a method in VASP, whose static constant erred by about 25% against measured oxides. That one was 1.6 to 1.8 times too high for five of nine films with much La or Zr, and only 0.4 to 0.6 of the four highest measured constants, those of Nb₂O₅, SrTa₂O₆, LaLuO₃ and a bismuth borate.", "electronic_dielectric_constant": 5.67, "static_dielectric_constant": 33.6, "mean_born_charges_e": {"O": -2.68, "Ti": 5.3, "Zr": 5.62}}, "run_times": ["r²SCAN+rVV10 relaxation, perturbation theory with a field and Allen–Feldman sums in our DFT code, 6 runs (99 to 102 atoms): 461 to 515 s each on 16 vCPUs (AMD EPYC)."]}